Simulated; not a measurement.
{"formula": "C11H11NO6", "space_group": "P-1", "property": "orbital make-up of the electronic states", "method": {"name": "r²SCAN+rVV10, with Löwdin's projections of the states", "program": "our DFT code", "known_error": "In our tests on 61 crystals, our DFT code and VASP agreed within 0.05 eV on a centre and 1 point on a share nine times in ten, but another choice of orbitals often changes a share by 10 to 60% of itself, and typically moves a centre by 0.1 eV, or by 0.3 for an early metal's d and 0.7 for a metal's p."}, "notes": ["Our DFT code projects the states on free atoms' orbitals, made orthogonal by Löwdin's method, and our own script averages over energy, so counts and shares are approximate.", "A shell's centre is the mean energy of the middle 80% of its filled states, over all its element's atoms, and its marks are the means around their 10% and 90% points. Its count includes its share of the bonds, so a formally empty shell has one too.", "Energies are from the valence-band top, and states are counted down to −12 eV. A shell may have gaps between its marks, so its centre is a mean and needn't be a level. Weight in a distant band can pull a mark far out, and the centre too.", "The shares of the highest filled and the lowest empty state are means over any states that are degenerate with them. Those within 0.3 eV can differ, since a flatter band nearby can outweigh that state.", "The rest of the states lies in shells that aren't named, such as most elements' outer s, or in no orbital, as between the atoms.", "The remaining notes are on the crystal's structure and ground state.", "In a crystal of molecules, the gap in r²SCAN+rVV10 was typically 35 to 45% narrower than by G₀W₀ in our tests."], "caution": "Some of these results are doubtful; see the notes after them.", "values": {"filled_shells": {"C 2p": {"electrons_per_atom": 2.5, "centre_eV": -5.45, "lower_mark_eV": -9.7, "upper_mark_eV": -1.4}, "H 1s": {"electrons_per_atom": 0.6, "centre_eV": -6.48, "lower_mark_eV": -10.6, "upper_mark_eV": -3.3}, "O 2p": {"electrons_per_atom": 4.7, "centre_eV": -4.52, "lower_mark_eV": -8.7, "upper_mark_eV": -1.4}, "N 2p": {"electrons_per_atom": 3.6, "centre_eV": -6.73, "lower_mark_eV": -10.8, "upper_mark_eV": -2.2}}, "shares_within_0.3_eV_of_the_valence_band_top_percent": {"C 2p": 69, "O 2p": 30, "the rest": 1}, "shares_within_0.3_eV_of_the_conduction_band_bottom_percent": {"C 2p": 64, "O 2p": 27, "H 1s": 5, "the rest": 4}, "shares_of_the_highest_filled_state_percent": {"C 2p": 68, "O 2p": 31, "the rest": 1}, "shares_of_the_lowest_empty_state_percent": {"C 2p": 69, "O 2p": 23, "H 1s": 3, "the rest": 5}}, "structure": {"cell": {"a": 6.467, "b": 7.377, "c": 11.648, "alpha": 78.34, "beta": 77.59, "gamma": 76.06}, "sites": [["C", "2i", 0.0043, 0.1297, 0.2605], ["C", "2i", 0.0537, 0.36, 0.7576], ["C", "2i", 0.0516, 0.8827, 0.8463], ["C", "2i", 0.082, 0.7549, 0.5463], ["C", "2i", 0.1503, 0.7778, 0.6526], ["C", "2i", 0.2548, 0.3436, 0.9], ["C", "2i", 0.2608, 0.8032, 0.8671], ["C", "2i", 0.2785, 0.2637, 0.7073], ["C", "2i", 0.362, 0.7055, 0.6747], ["C", "2i", 0.4083, 0.2418, 0.8065], ["C", "2i", 0.4183, 0.7163, 0.7803], ["H", "2i", 0.0686, 0.0463, 0.088], ["H", "2i", 0.0771, 0.5241, 0.0835], ["H", "2i", 0.1658, 0.6452, 0.4053], ["H", "2i", 0.2148, 0.0848, 0.3566], ["H", "2i", 0.2737, 0.1312, 0.6812], ["H", "2i", 0.3369, 0.3536, 0.626], ["H", "2i", 0.4561, 0.743, 0.9796], ["H", "2i", 0.4185, 0.3419, 0.2034], ["H", "2i", 0.46, 0.0945, 0.8457], ["H", "2i", 0.4827, 0.6387, 0.6074], ["H", "2i", 0.4461, 0.6995, 0.2208], ["O", "2i", 0.1045, 0.1827, 0.4741], ["O", "2i", 0.1109, 0.5983, 0.2855], ["O", "2i", 0.2068, 0.0543, 0.278], ["O", "2i", 0.2322, 0.6568, 0.4726], ["O", "2i", 0.2931, 0.3701, 0.9938], ["O", "2i", 0.3071, 0.8131, 0.9728], ["N", "2i", 0.0564, 0.402, 0.8672]], "relaxed_in": "r²SCAN+rVV10", "starting_structure": "a measured one from the Crystallography Open Database"}, "ground_state": {"method": "r²SCAN+rVV10", "program": "our DFT code", "energy_above_hull_meV_per_atom": 160, "magnetic_order": "none"}, "notes_on_the_results": {"notes": ["What a shell has below the lowest energy that is counted, as in the 2s bands of N, O and F, is left out, so its count can be short. That limit may run through a band here, so the marks and centres of H 1s and N 2p may depend on it.", "The remaining notes are on the crystal's structure and ground state.", "Its volume ends 6% smaller than in the measured structure from which it began. The calculation leaves out thermal and zero-point expansion."]}, "run_times": {"this_property": ["Our DFT code, r²SCAN+rVV10 single point with density of states (58 atoms, 48 k-points, 360-point k-mesh for the density of states): 3.1 min on 16 vCPUs (Intel Xeon)."]}}